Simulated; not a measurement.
{"formula": "CoO", "space_group": "Fm-3m", "property": "relaxed structure and ground state", "method": {"name": "r²SCAN+D3", "program": "dft", "in_general": "The crystal is relaxed with density functional theory in a plane-wave PAW code, using r²SCAN+D3, with spin. That is r²SCAN, a meta-GGA functional, with the D3(BJ) correction for dispersion forces. DFT starts from a learned potential's guess (PET-MAD or PET-OMat) where that lies near the starting structure, and from the starting structure too where the guess goes far. A few collinear magnetic orders are tried wherever a moment survives, and the relaxation keeps the starting symmetry unless such an order lowers it. All this is at 0 K, for perfectly ordered crystals, without zero-point energy, spin–orbit coupling or a Hubbard U. D3 adds an attraction between pairs of atoms, whose strength goes by their elements and their numbers of neighbours. It is used with Becke–Johnson damping and without its three-body term. D4 has one, but its pair terms differ too, since they depend on charges and have other fitted numbers. In the binding between layers, chains or molecules, that difference outweighed the triples in about half of 38 crystals that we compared. For some elements the pairs' strength can change abruptly with the number of neighbours, which put steps of up to 75 meV per atom in the energies of their measured crystals as we scaled the cells. Such steps turned up with Cr, Mn, Fe, Co, Ni, Ge, Mo, Tc, Ru, Pd, In, Sn, W, Re, Tl and Pb, though seldom with some of them."}, "notes": ["The dispersion term of r²SCAN+D3 can change abruptly with an atom's number of neighbours. As we scaled measured crystals' cells, this put steps of up to 15 meV per atom in the energies of some with Co. We didn't check this crystal or its elements' references for such a step. One could make its cell and energy wrong."], "caution": "Some of these results are doubtful; see the notes after them.", "values": {"volume_Å3_per_atom": 9.61, "density_g_per_cm3": 6.47, "formation_energy_eV_per_atom": -1.096, "band_gap_eV": 0.9, "least_direct_gap_eV": 1.43, "magnetic_order": "antiferromagnetic", "net_spin_moment_μB_per_formula_unit": 0.0, "largest_atomic_spin_moment_μB": 2.52}, "structure": {"cell": {"a": 4.253}, "sites": [["Co", "4a", 0, 0, 0], ["O", "4b", 0.5, 0.5, 0.5]], "relaxed_in": "r²SCAN+D3", "starting_structure": "a measured one from the Crystallography Open Database", "before_relaxation": {"space_group": "Fm-3m", "cell": {"a": 4.263}, "sites": [["Co", "4a", 0, 0, 0], ["O", "4b", 0.5, 0.5, 0.5]]}}, "measured": ["Measured at an unlisted temperature: a = 4.263 Å (Sasaki et al., Proceedings of the Japan Academy Series B, 1979; COD 1533087). The relaxed volume is 0.7% smaller."], "notes_on_the_results": {"notes": ["Relaxed CoO: space group Fm-3m, 2 atoms in the primitive cell, 9.61 Å³ per atom, 6.47 g/cm³", "Neighbours: Co has 6 O at 2.13 Å [CoO₆ octahedron]. O has 6 Co at 2.13 Å. The shortest Co–Co distance is 3.01 Å.", "Formation energy: −1.096 eV per atom, from ferromagnetic fcc Co (space group Fm-3m; r²SCAN+D3 puts this form 24 meV per atom lower than hcp Co) and O₂ molecules.", "D3's coefficients for Co aren't steady in this crystal. As its lengths go from 85% to 102%, their change moves D3's energy by 30 meV per atom, by the program s-dftd3. In our tests of HSE06+D3, crystals in which it moved by over 8 meV per atom typically came out 2% larger in volume than in r²SCAN+rVV10, and others 3% smaller. So this cell and its energy may be false.", "Magnetism: antiferromagnetic, with no net moment. Spins are opposed in half of the Co–Co pairs at 3.01 Å and in all at 4.25 Å. The spins form alternating (111) layers, 2.5 Å apart. The pairs that O bridges at over 140° are Co–O–Co at 4.25 Å (180°), all opposed. The moments within atomic spheres, whose radii are about 0.4 of each atom's shortest bond and so grow with it, are Co ±2.52 μB.", "This is the lowest state found from 15 collinear starts. On the structure to which parallel spins first relaxed, rougher runs with fewer k-points give the states these energies in meV per Co, by the share of Co–Co pairs that are opposed: this order (half at 3.01 Å and all at 4.25 Å), −360; 1/4 at 3.01 Å and half at 4.25 Å, −315; 2/3 at 3.01 Å and none at 4.25 Å, −60; 2/3 at 3.01 Å and 1/3 at 4.25 Å, −17.7; parallel, 0. With each relaxed and with the full k-points, this state lies 238 meV per Co below parallel spins. The list leaves out further states, from +19.9 up. In the list, the states at −60, −17.7 and 0 are metals.", "The starting symmetry leaves electrons in a partly filled degenerate level, which this order's lower symmetry splits. Parallel spins weren't found with it split alike, so the difference between the two isn't a coupling of spins alone, and isn't counted as one.", "This order strains the crystal by up to 0.3%, which is averaged out in the structure above.", "Band gap (r²SCAN+D3): 0.90 eV, indirect. The least direct gap is 1.43 eV. That is in the zone of the magnetic cell, which is twice as large as the crystal's primitive cell and folds its bands."], "on_the_method": {"caveats": ["D3's coefficients for Co aren't steady in this crystal. As its lengths go from 85% to 102%, their change moves D3's energy by 30 meV per atom, by the program s-dftd3. In our tests of HSE06+D3, crystals in which it moved by over 8 meV per atom typically came out 2% larger in volume than in r²SCAN+rVV10, and others 3% smaller. So this cell and its energy may be false.", "D3's coefficients change steeply with this crystal's size, which may have given it a false cell, energy, modulus or magnetic order."]}}, "run_times": {"this_calculation": ["r²SCAN+D3 single point, 20 runs: from 1 s (2 atoms, 8×8×8 k-mesh, spin-polarised, light settings) to 34 s (8 atoms, 256 k-points, spin-polarised, light settings) on 4 vCPUs (Intel Xeon), summing to 2.9 min.", "r²SCAN+D3 relaxation, 3 runs (2 atoms, spin-polarised): from 45 s (22×22×22 k-mesh, 2 steps) to 1.8 min (17×17×17 k-mesh, 17 steps) on 4 vCPUs (Intel Xeon), summing to 3.4 min.", "r²SCAN+D3 relaxation, 2 runs (spin-polarised, 7 steps): 14 s (4 atoms, 500 k-points) and 24 s (2 atoms, 23×23×23 k-mesh) on 16 vCPUs (Intel Xeon).", "r²SCAN+D3 relaxation, with its SCF unconverged (4 atoms, 500 k-points, spin-polarised): 16 s on 4 vCPUs (Intel Xeon).", "r²SCAN+D3 single point with band energies, 3 runs (4 atoms, 864 k-points, spin-polarised): from 58 s (bands at 16 k-points) to 76 s (bands at 300 k-points) on 4 vCPUs (Intel Xeon), summing to 3.3 min.", "s-dftd3, D3 dispersion energies at several volumes (2 atoms): 1 s on 4 vCPUs (AMD EPYC).", "Together these used 49 vCPU-minutes."]}}